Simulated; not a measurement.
{"step": "CH2CC(O)O* → CHCC(O)O* + H*", "face": "Ir(100)", "about": "Part of a network of reactions for the thermal atomic layer deposition of Ir on itself. The slab was cut from the crystal at rev-vdW-DF2's lattice (a = 3.859 Å), and is 7.7 Å thick, with its lowest 60% of atoms held. In rev-vdW-DF2 its surface energy is 22% above that of the lowest face that was tried, (111). In rev-vdW-DF2's tests of this slab with Cl, CO and an adatom, a finer k-mesh than the energies' moved an energy of adsorption by up to 0.009 eV (0.5%), a wider cell (where the site was the same) by 0.02 eV (0.9%), and more held layers by 0.06 eV (3.3%), where the percentages are of those energies' mean size. This face is as it was cut. A real clean Ir(100) takes on a denser, nearly hexagonal top layer, which many adsorbates undo, and which wasn't calculated.", "method": "Plane-wave PAW DFT in our DFT code. rev-vdW-DF2 made the structures and vibrations, from starts that learned potentials proposed, and r²SCAN+rVV10, optB88-vdW and RPBE are single points on those structures. optB88-vdW is close kin to rev-vdW-DF2, so their agreement shows little, and RPBE has no dispersion, so it binds large fragments too weakly. A star marks what is adsorbed. Each fragment is alone in its cell on a clean face, where a film that grows is crowded and rough. Energies are electronic, with no zero-point energy unless they say so. The slab is Ir80, with its lowest 48 atoms held, in a cell of 1.19 nm² by 25 Å, with a dipole correction. Its k-mesh is 2×2 shifted for structures and 3×3 shifted for energies, which are extrapolated from a Gaussian smearing of 0.2 eV. Each energy had a search for lower electronic states. rev-vdW-DF2's also tested for a magnet, and the other methods have spin only where it found one. Wavenumbers are with the slab held still, so by the reduced mass the stretch of a bond to one of its atoms is too low, by up to about half where that atom is much the lighter. Reactants and products are each at their lowest found, and apart, from runs that aren't among those timed here. Atoms count as bonded within 1.22 times the sum of their covalent radii plus 0.1 Å, and hollows of different stacking aren't told apart.", "search": "The learned potential PET-MAD began 18 scans and 40 guesses with the bonds half made, and refined the lowest, which it also tried at 24 other places. Another learned potential climbed from 32 copies of the lowest tops. DFT tried 3 of the lowest paths, and a lower one may exist. Moves between sites and conformers are taken to be faster than the step. One calculator jumped between all these structures, which is the likely cause of any warning on its trajectory's energy.", "known_errors": ["Against 15 barriers of small molecules on Ru, Rh, Ir and NiAl, derived from measurements (three are those of functionals that match molecular beams, one of them RPBE), the mean absolute error was 0.41 eV (46% of the mean size) in rev-vdW-DF2, 0.50 (55%) in r²SCAN+rVV10, 0.35 (39%) in optB88-vdW and 0.16 (18%) in RPBE. On average rev-vdW-DF2 put the 7 from the gas 0.56 eV (77%) too low, the 5 splittings on the surface 0.29 eV (31%) too low and the 3 recombinations 0.28 eV (22%) too high. In rev-vdW-DF2, 29 differences between them of over 0.2 eV (0.87 on average) were 58% off, and 86% had the right sign. So rev-vdW-DF2 missed our pass mark (0.2 eV and 25%, with differences under 50% off and 85% right in sign). RPBE met it. Trends between faces are barely tested. No measured case had a halogen, a precursor or a large ligand, or was on Mo or a silicide.", "A random 162 steps were searched again on PET-MAD alone, about three times as hard and from another seed. In rev-vdW-DF2 its top was over 0.1 eV lower (about 14% of a typical barrier) in 24, and that much higher in 11. Only 10 of the lower ones were converged saddles that lead to the products, and those were at most 0.5 eV lower.", "As a test of the program alone, VASP made r²SCAN+rVV10 single points on the same structures for 1099 steps of smaller fragments without spin. Its barriers differed from our DFT code's by a mean 0.004 eV (0.6% of their mean size), and by at most 0.03."], "outcome": "The top is a saddle that was converged on DFT's forces, with a negative curvature along its mode. DFT relaxations from its two sides gave the structures before and after it. Those could stop at 0.05 eV/Å, so either may be a shelf and no true minimum.", "top_above_the_reactants_eV": {"rev-vdW-DF2": 0.46, "r²SCAN+rVV10": 0.44, "optB88-vdW": 0.55, "RPBE": 0.53, "range": "0.11 eV, 22% of their mean size (0.11 eV without RPBE)"}, "reaction_energy_eV": {"rev-vdW-DF2": -0.19, "r²SCAN+rVV10": -0.21, "optB88-vdW": -0.11, "RPBE": -0.15, "range": "0.10 eV, 61% of their mean size (0.10 eV without RPBE)", "signs": "agree"}, "rates": {"about": "By transition-state theory, at kT/h over the highest in free energy of the top and the two sides, with no tunnelling, diffusion or count of equivalent paths. Where two fragments meet, a constant is per site, and is to be multiplied by both coverages. The adsorbate's atoms vibrate harmonically on a rigid slab, with imaginary modes and those under 50 cm⁻¹ raised to that, which understates the entropy of what is loosely bound.", "°C": [200, 300, 400], "forward": {"rev-vdW-DF2_zero_point_change_to_the_top_eV": -0.17, "rev-vdW-DF2_prefactor_over_the_top_at_300_°C_per_s": "6.6e+12", "log10_rate_constant_per_s": {"rev-vdW-DF2": [9.7, 10.3, 10.8], "r²SCAN+rVV10": [10.0, 10.5, 10.9], "optB88-vdW": [8.8, 9.5, 10.1], "RPBE": [8.9, 9.7, 10.2], "range": [1.2, 1.0, 0.8], "range_without_RPBE": [1.2, 1.0, 0.8]}}, "backward": {"rev-vdW-DF2_zero_point_change_to_the_top_eV": -0.02, "rev-vdW-DF2_prefactor_over_the_top_at_300_°C_per_s": "7.6e+12", "log10_rate_constant_per_s": {"rev-vdW-DF2": [6.2, 7.4, 8.2], "r²SCAN+rVV10": [6.2, 7.4, 8.2], "optB88-vdW": [6.1, 7.3, 8.1], "RPBE": [5.8, 7.1, 8.0], "range": [0.4, 0.3, 0.2], "range_without_RPBE": [0.1, 0.1, 0.1]}}}, "in_rev-vdW-DF2": {"apart": {"CH2CC(O)O*": "C to 1 Ir; C to 2 Ir; O to 2 Ir", "CHCC(O)O*": "C to 2 Ir (×2); O to 2 Ir", "H*": "H to 2 Ir"}, "along_the_path": {"before": {"eV_against_the_top_on_the_structures_mesh": -0.45, "parting_C1–H3_Å": 1.1, "bonded": "C to 1 Ir; C to 2 Ir; O to 2 Ir"}, "top": {"eV_against_the_top_on_the_structures_mesh": 0.0, "parting_C1–H3_Å": 1.54, "bonded": "C to 2 Ir (×2); H to 1 Ir; O to 2 Ir"}, "after": {"eV_against_the_top_on_the_structures_mesh": -0.33, "parting_C1–H3_Å": 2.44, "bonded": "C to 2 Ir (×2); H to 2 Ir; O to 2 Ir"}}, "at_the_top": {"bonds_to_the_slab_Å": {"C1–Ir(s)": [2.11, 2.23], "H3–Ir(s)": [1.77], "C4–Ir(s)": [2.03, 2.1], "O6–Ir(s)": [2.13, 2.18]}, "own_bonds_Å": {"C1–H2": 1.09, "C1–C4": 1.45, "C4–C5": 1.5, "C5–O6": 1.42, "C5–O7": 1.2}, "bader_charge_e": -0.88, "bader_charges_e": {"C1": -0.23, "H2": 0.11, "H3": -0.0, "C4": -0.22, "C5": 1.46, "O6": -0.92, "O7": -1.06}, "work_function_eV": {"clean": 5.81, "with_it": 6.01}, "d_band_centre_of_the_bonded_atoms_when_clean_eV": -2.02, "largest_move_of_a_slab_atom_Å": 0.15, "wavenumbers_cm-1": "896i 56 169 259 280 315 333 422 530 540 635 662 714 788 849 931 1077 1169 1417 1736 3046", "structure_Å": "C1 0.00 0.00 1.68; H2 0.59 0.10 2.59; H3 -0.84 1.25 1.35; C4 -0.93 -1.09 1.49; C5 -0.89 -2.32 2.36; O6 -0.95 -3.55 1.65; O7 -0.82 -2.34 3.55; Ir(s) 0.58 -1.19 0.04; Ir(s) 0.41 1.56 0.14; Ir(s) -2.36 -1.12 0.05; Ir(s) -2.35 -3.87 0.07; Ir(s) 0.50 -3.89 0.06"}}, "run_times": ["a search for a fragment's poses with the learned potential PET-MAD (87 atoms): 551 s on 16 vCPUs (Intel Xeon).", "a search for a step's saddles with the learned potential PET-MAD (87 atoms): 709 s on 16 vCPUs (Intel Xeon).", "rev-vdW-DF2 search for a saddle and its ends in our DFT code, with the learned potential PET-MAD choosing the steps (87 atoms): 1,639 s on 16 vCPUs (Intel Xeon).", "rev-vdW-DF2 relaxation of a slab in our DFT code (80 atoms): 58 s on 16 vCPUs (Intel Xeon).", "rev-vdW-DF2 single point on a slab in our DFT code, with a search for lower electronic states, 3 runs (80 to 87 atoms): 29 to 641 s each on 16 vCPUs (AMD EPYC).", "r²SCAN+rVV10 single point on a slab in our DFT code, with a search for lower electronic states, 2 runs (80 to 87 atoms): 193 to 755 s each on 16 vCPUs (AMD EPYC, Intel Xeon).", "optB88-vdW single point on a slab in our DFT code, with a search for lower electronic states, 2 runs (80 to 87 atoms): 49 to 134 s each on 16 vCPUs (AMD EPYC, Intel Xeon).", "RPBE single point on a slab in our DFT code, with a search for lower electronic states, 2 runs (80 to 87 atoms): 56 to 243 s each on 16 vCPUs (AMD EPYC, Intel Xeon).", "searches for saddles and their ends with a learned potential, and not DFT (87 atoms): 16 s on one shared H100.", "rev-vdW-DF2 force constants of an adsorbate by finite differences in our DFT code, 2 runs (87 atoms): 590 to 632 s each on 16 vCPUs (Intel Xeon)."]}